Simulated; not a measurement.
{"series": "About 3 foreign atoms per nm² between two crystals of Si-terminated CoSi2(111)", "what_changes": "their element", "about": "These values are gathered from the members' own records, and the series may have further members that aren't given here. A pair of members is compared in the methods that have both. The methods disagree on it if two put it in opposite orders, each by more than any stated margin, and it's otherwise too close to tell if one is within that margin. Signs are counted likewise. A percentage is null where the mean size is within the margin. Agreement between methods doesn't show that they're right.", "quantities": [{"quantity": "the specific resistance at 300 K, in fΩ m²", "methods_and_checks": ["Landauer transmission at zero bias between perfect leads, by plane-wave DFT, with every method on one structure. The value is 1/G − (1/G₁ + 1/G₂)/2, where G₁ and G₂ are the ballistic conductances of the two leads alone. A join with foreign atoms is in the lowest form that was found with the conductors' faces free to rearrange, and not as a process would leave it. Leads of one conductor are aligned or twinned, so their clean join has no ordinary grain boundary and little or no resistance, whereas two conductors' has its own. Its values can differ twofold between nearly tied forms, or between repeats. This method missed its lab check. On sharp joins of 27 pairs of elemental metals, the main method differed from the resistances measured in cold, mostly sputtered multilayers by a factor of 1.8 on average, with 16 too high, and several off by over threefold. A magnet counted by a quarter of the sum of its two spins' resistances. Without the 4 pairs that mix most in those samples the mean factor was 1.6. Where two pairs' measurements differ by over 75%, it ordered them rightly 83% of the time. Through a layer of h-BN it was many orders of magnitude under the one measurement, whose transferred sheet may not have been in clean contact. We found no usable measurement for a conducting liner, a residue or a compound's join."], "members": [{"member": "C", "note": "It has 3.3 per nm². From the bottom up, the repeat's layers of atoms around the C are 5 Si / 5 Co / 5 Si / 1 Co / 10 Si + 4 Co + 2 C (over 1.8 Å) / 5 Si / 5 Co / 5 Si, with 0.8, 0.7, 0.8, 1.6, 2.3, 0.7 and 0.8 Å between their mean heights. Those foreign atoms have 1 bond to each other. The plane there that the fewest bonds between the leads' atoms cross has 102% as many as in the lower crystal, counting a bond as fading from 2.37 to 2.65 Å. Other forms, in r²SCAN: 1.15 (0.07 J/m² higher) and 0.923 (0.09 J/m² higher).", "r²SCAN": 1.17, "PBEsol": 1.16, "LAK": 1.17}, {"member": "Cl", "note": "It has 3.3 per nm². From the bottom up, the repeat's layers of atoms around the Cl are 5 Si / 5 Co / 5 Si / 5 Si / 4 Co + 4 Si + 1 Cl (over 0.9 Å) / 4 Si + 1 Cl / 5 Co / 5 Si / 5 Si / 5 Co, with 0.8, 0.7, 1.5, 1.2, 2.0, 0.7, 0.8, 1.5 and 0.8 Å between their mean heights. The plane there that the fewest bonds between the leads' atoms cross has 76% as many as in the lower crystal, counting a bond as fading from 2.37 to 2.65 Å. Other forms, in r²SCAN: 1.42 (0.03 J/m² higher) and 1.42 (0.03 J/m² higher).", "r²SCAN": 1.22, "PBEsol": 1.14, "LAK": 1.31}, {"member": "F", "note": "It has 3.3 per nm². From the bottom up, the repeat's layers of atoms around the F are 5 Si / 5 Co + 5 Si (over 0.8 Å) / 1 Co / 5 Si / 4 Co + 2 F / 5 Si / 5 Co + 5 Si (over 0.8 Å) / 5 Si, with 1.2, 1.2, 0.7, 0.9, 0.9, 1.9 and 1.2 Å between their mean heights. The plane there that the fewest bonds between the leads' atoms cross has 118% as many as in the lower crystal, counting a bond as fading from 2.37 to 2.65 Å. In r²SCAN, PBEsol and LAK: a crystal's potential in the slab strays from its bulk's by over 0.15 eV somewhere, so the slab may be too short. Other forms, in r²SCAN: 1.46 (0.01 J/m² higher).", "r²SCAN": 1.26, "PBEsol": 1.23, "LAK": 1.3}, {"member": "N", "note": "It has 3.3 per nm². From the bottom up, the repeat's layers of atoms around the N are 5 Si / 5 Co + 5 Si (over 0.8 Å) / 1 Co / 10 Si + 4 Co + 2 N (over 1.9 Å) / 5 Si / 5 Co / 5 Si, with 1.2, 1.2, 1.6, 2.3, 0.7 and 0.8 Å between their mean heights. The plane there that the fewest bonds between the leads' atoms cross has 118% as many as in the lower crystal, counting a bond as fading from 2.37 to 2.65 Å. In r²SCAN, PBEsol and LAK: a crystal's potential in the slab strays from its bulk's by over 0.15 eV somewhere, so the slab may be too short. Other forms, in r²SCAN: 1.08 (0.08 J/m² higher) and 1.14 (0.08 J/m² higher).", "r²SCAN": 1.4, "PBEsol": 1.36}, {"member": "O", "note": "It has 3.3 per nm². From the bottom up, the repeat's layers of atoms around the O are 5 Si / 5 Co + 5 Si (over 0.9 Å) / 5 Si + 1 O / 4 Co + 1 O / 5 Si / 1 Co / 5 Si / 5 Co / 5 Si, with 1.1, 1.9, 0.9, 0.8, 0.7, 0.8, 0.7 and 0.8 Å between their mean heights. The plane there that the fewest bonds between the leads' atoms cross has 104% as many as in the lower crystal, counting a bond as fading from 2.37 to 2.65 Å. In r²SCAN, PBEsol and LAK: a crystal's potential in the slab strays from its bulk's by over 0.15 eV somewhere, so the slab may be too short. Other forms, in r²SCAN: 1.36 (0.01 J/m² higher) and 1.25 (0.04 J/m² higher).", "r²SCAN": 1.61, "PBEsol": 1.56, "LAK": 1.67}]}, {"quantity": "the least work of separation that was found, with the foreign atoms free to take either face, in J/m²", "methods_and_checks": ["Plane-wave DFT, at 0 K, with the other methods as single points. A join with foreign atoms is in the lowest form that was found with the conductors' faces free to rearrange, and not as a process would leave it. Leads of one conductor are aligned or twinned, so their clean join has no ordinary grain boundary and little or no resistance, whereas two conductors' has its own. Its values can differ twofold between nearly tied forms, or between repeats. The work of separation is the least that was found for a cut at the join, with the foreign atoms free to take any place on either face, so a fast crack may need more. The leads' atoms only relax after each such move, though that can rebuild a face. None comes from or goes to the bulk on parting, so the faces keep any vacancies of the join. Works of adhesion missed our lab check, on 12 similar pairs, nearly all with Cu. Clean cells at 0 K differed from the measurements, most of which were made hot, by 99% of their size on average (10 too high)."], "members": [{"member": "C", "note": "It has 3.3 per nm². From the bottom up, the repeat's layers of atoms around the C are 5 Si / 5 Co / 5 Si / 1 Co / 10 Si + 4 Co + 2 C (over 1.8 Å) / 5 Si / 5 Co / 5 Si, with 0.8, 0.7, 0.8, 1.6, 2.3, 0.7 and 0.8 Å between their mean heights. Those foreign atoms have 1 bond to each other. The plane there that the fewest bonds between the leads' atoms cross has 102% as many as in the lower crystal, counting a bond as fading from 2.37 to 2.65 Å.", "r²SCAN": 3.26, "PBEsol": 3.35, "RPBE": 2.53}, {"member": "Cl", "note": "It has 3.3 per nm². From the bottom up, the repeat's layers of atoms around the Cl are 5 Si / 5 Co / 5 Si / 5 Si / 4 Co + 4 Si + 1 Cl (over 0.9 Å) / 4 Si + 1 Cl / 5 Co / 5 Si / 5 Si / 5 Co, with 0.8, 0.7, 1.5, 1.2, 2.0, 0.7, 0.8, 1.5 and 0.8 Å between their mean heights. The plane there that the fewest bonds between the leads' atoms cross has 76% as many as in the lower crystal, counting a bond as fading from 2.37 to 2.65 Å. On parting, 1 Si of the leads moved by over 1 Å (up to 3.0), and the work includes whatever that rebuilding gains.", "r²SCAN": 1.59, "PBEsol": 1.84, "RPBE": 0.98}, {"member": "F", "note": "It has 3.3 per nm². From the bottom up, the repeat's layers of atoms around the F are 5 Si / 5 Co + 5 Si (over 0.8 Å) / 1 Co / 5 Si / 4 Co + 2 F / 5 Si / 5 Co + 5 Si (over 0.8 Å) / 5 Si, with 1.2, 1.2, 0.7, 0.9, 0.9, 1.9 and 1.2 Å between their mean heights. The plane there that the fewest bonds between the leads' atoms cross has 118% as many as in the lower crystal, counting a bond as fading from 2.37 to 2.65 Å.", "r²SCAN": 2.19, "PBEsol": 2.28}, {"member": "N", "note": "It has 3.3 per nm². From the bottom up, the repeat's layers of atoms around the N are 5 Si / 5 Co + 5 Si (over 0.8 Å) / 1 Co / 10 Si + 4 Co + 2 N (over 1.9 Å) / 5 Si / 5 Co / 5 Si, with 1.2, 1.2, 1.6, 2.3, 0.7 and 0.8 Å between their mean heights. The plane there that the fewest bonds between the leads' atoms cross has 118% as many as in the lower crystal, counting a bond as fading from 2.37 to 2.65 Å.", "r²SCAN": 3.09, "PBEsol": 3.19, "RPBE": 2.36}, {"member": "O", "note": "It has 3.3 per nm². From the bottom up, the repeat's layers of atoms around the O are 5 Si / 5 Co + 5 Si (over 0.9 Å) / 5 Si + 1 O / 4 Co + 1 O / 5 Si / 1 Co / 5 Si / 5 Co / 5 Si, with 1.1, 1.9, 0.9, 0.8, 0.7, 0.8, 0.7 and 0.8 Å between their mean heights. The plane there that the fewest bonds between the leads' atoms cross has 104% as many as in the lower crystal, counting a bond as fading from 2.37 to 2.65 Å.", "r²SCAN": 2.77, "PBEsol": 2.87, "RPBE": 2.07}]}]}